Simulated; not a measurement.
{"material": "amorphous Al₆₃Sr₃₇ oxide", "family": "silicate glasses and oxynitrides", "design": {"base": "Al", "second": "Sr", "second_percent": 37, "third": null, "third_percent": 0, "fourth": null, "fourth_percent": 0, "nitrogen": 0}, "nominal_atomic_percent": {"Al": 27.21, "O": 56.8, "Sr": 15.98}, "method": "One cell of this glass, which learned potentials quenched from the melt and DFT then relaxed. One cell's values scatter about the glass's. Springs kept the hot anions from pairing. So fast a quench leaves more disorder than a real glass has, and the composition may really crystallise or unmix. VASP then calculated the cells in r²SCAN+rVV10 at one k-point, without spin. A cell counts as relaxed if no force is over 0.15 eV/Å. A learned potential proposes how the ions follow a strain or a field, and directions in which it slides are pinned. That can leave one cell's modulus a fifth too high. The moduli are Voigt's averages, an upper bound. Neighbours are counted within 1.32 times the cation's usual distance to its three nearest anions, and their means are over the cations. The mean bond length averages each kind of bond's median. The formation energy is from the elements' crystals and molecules, whose runs had their own cutoff and k-meshes, with no correction. The electrons' responses are plain r²SCAN's. The spectrum is of independent electrons on a finer mesh, with the empty bands raised by HSE06's shift. Tauc's line is fitted where α is 30,000 to 200,000 per cm, and no gap is given where it ends well below the cells' lowest transitions. The index is at 633 nm, from ε∞ in a finite field, with that spectrum's dispersion.", "check_against_measurements": {"summary": "Against measurements on dense films and bulk glasses of oxides and oxynitrides, this method's mean error, and its root-mean-square error in a change, were: density 1% low and 5% (45 cases); Young's modulus 18% low and 21% (29 cases); index 1% high and 3% (34 cases); dielectric constant κ 3% low and 37% (76 cases); Tauc gap 13% low and 23% (31 cases, and 1 with no value). Over amorphous materials of all sorts, they were 1% high and 2% for 50 bond lengths, and 1% high and 13% for 53 coordination numbers. No formation energy or thermal conductivity was compared.", "properties": {"density": {"bar": "met", "least_change_taken_as_resolved": "12%"}, "Young's modulus": {"bar": "missed, with an error in a change of 21% (23% among films), against a bar of 11% and 64% for predicting no change", "least_change_taken_as_resolved": "26%"}, "refractive index": {"bar": "missed, with an error in a change of 4.1% among films, against a bar of 3.5% and 19% for predicting no change", "least_change_taken_as_resolved": "7%"}, "dielectric constant κ": {"bar": "missed, with an error in a change of 37% (45% among films), against a bar of 15% and 90% for predicting no change", "least_change_taken_as_resolved": "45%"}, "Tauc gap": {"bar": "missed, with an error in a change of 23%, against a bar of 9% and 39% for predicting no change", "least_change_taken_as_resolved": "26%"}, "mean bond length": {"bar": "missed, with an error in a change of 2.7% among films, against a bar of 2% and 22% for predicting no change", "least_change_taken_as_resolved": "4%"}, "mean coordination number": {"bar": "missed, with an error in a change of 13% (15% among films), against a bar of 10% and 69% for predicting no change", "least_change_taken_as_resolved": "17%"}}}, "atoms_in_the_cell": {"Al": 28, "O": 58, "Sr": 16}, "density_g_per_cm3": 3.611, "youngs_modulus_gpa": 80.151, "mean_coordination": 5.182, "mean_bond_length_angstrom": 2.186, "formation_energy_ev_per_atom": -3.259, "static_dielectric_constant": 12.0, "refractive_index": 1.688, "tauc_gap_ev": 5.305, "bulk_modulus_gpa": 72.769, "shear_modulus_gpa": 30.443, "electronic_dielectric_constant": 2.797, "hse06_gap_between_levels_at_gamma_ev": 4.64, "failures": [], "structure_from_the_learned_potential": {"cubic_cell_side_angstrom": 11.247, "positions_angstrom": {"Al": [[0.751, 4.67, 1.602], [0.536, 2.504, 6.736], [7.724, 0.46, 9.861], [10.52, 7.305, 1.09], [7.422, 4.947, 9.453], [5.891, 2.212, 9.407], [3.525, 10.717, 1.934], [0.381, 2.042, 1.866], [3.607, 10.972, 4.96], [5.972, 9.848, 0.148], [10.11, 8.767, 5.176], [5.719, 3.381, 6.883], [6.871, 10.702, 4.605], [3.196, 1.685, 7.648], [7.75, 2.276, 4.267], [0.589, 7.943, 9.714], [10.181, 5.586, 10.143], [10.844, 0.579, 4.632], [10.529, 3.462, 4.268], [8.302, 8.145, 2.772], [8.478, 10.154, 7.283], [3.26, 6.977, 8.342], [6.343, 6.505, 0.814], [4.373, 5.99, 5.8], [10.296, 6.381, 4.075], [3.857, 5.411, 2.632], [6.397, 7.427, 7.664], [3.7, 0.372, 10.369]], "O": [[4.684, 2.491, 7.998], [6.245, 8.135, 0.183], [7.038, 2.928, 5.755], [9.324, 6.628, 0.015], [5.968, 6.734, 6.091], [9.896, 9.229, 6.811], [11.008, 9.467, 9.742], [5.243, 10.233, 5.046], [0.631, 1.162, 3.339], [9.605, 8.716, 1.698], [4.371, 3.765, 2.524], [0.009, 4.745, 11.234], [0.767, 7.73, 0.249], [2.988, 9.082, 2.202], [6.681, 3.672, 8.447], [2.16, 5.472, 2.247], [9.699, 4.921, 4.764], [7.594, 10.493, 11.113], [7.376, 2.021, 10.671], [5.273, 10.57, 1.589], [2.517, 9.753, 5.543], [4.67, 6.322, 1.369], [7.407, 9.498, 3.383], [7.453, 6.47, 8.652], [7.261, 6.791, 2.345], [10.861, 6.222, 2.432], [3.436, 1.124, 6.018], [2.073, 8.223, 8.828], [7.214, 9.015, 7.753], [1.588, 3.029, 1.067], [4.805, 7.797, 8.304], [9.056, 4.336, 9.731], [7.58, 3.393, 2.954], [10.563, 1.213, 0.753], [10.841, 3.562, 2.536], [2.913, 6.397, 6.691], [3.546, 0.494, 3.348], [3.168, 5.888, 9.688], [9.534, 1.978, 4.552], [9.011, 7.589, 4.282], [10.362, 10.205, 4.194], [6.69, 5.087, 11.079], [4.109, 6.385, 4.09], [6.44, 0.7, 8.681], [10.584, 3.322, 7.668], [10.947, 6.608, 8.973], [1.831, 2.713, 7.878], [0.049, 7.36, 5.156], [8.941, 11.209, 8.676], [0.114, 0.866, 6.279], [4.59, 1.921, 10.637], [7.89, 11.119, 5.96], [2.657, 0.09, 0.514], [0.75, 3.465, 5.251], [7.062, 0.854, 3.559], [4.71, 4.288, 5.823], [2.93, 0.353, 8.776], [4.705, 10.173, 10.249]], "Sr": [[3.584, 4.17, 11.171], [4.978, 10.187, 7.743], [0.512, 5.527, 6.961], [2.89, 2.717, 4.165], [0.204, 2.629, 9.929], [7.145, 5.303, 4.437], [5.234, 8.427, 3.149], [8.629, 2.071, 7.365], [0.51, 10.224, 0.643], [2.108, 7.912, 4.139], [3.428, 7.89, 11.167], [0.994, 10.156, 7.557], [8.683, 3.858, 0.902], [5.685, 1.932, 1.783], [8.614, 8.483, 9.829], [8.77, 11.119, 2.006]]}}, "structure_relaxed_by_dft": {"cubic_cell_side_angstrom": 11.237, "positions_angstrom": {"Al": [[0.744, 4.668, 1.614], [0.536, 2.508, 6.724], [7.718, 0.461, 9.849], [10.517, 7.293, 1.092], [7.421, 4.94, 9.446], [5.878, 2.212, 9.396], [3.521, 10.719, 1.932], [0.388, 2.035, 1.864], [3.596, 10.966, 4.948], [5.964, 9.843, 0.14], [10.094, 8.748, 5.182], [5.705, 3.377, 6.875], [6.861, 10.692, 4.593], [3.187, 1.691, 7.639], [7.752, 2.262, 4.272], [0.601, 7.932, 9.71], [10.172, 5.577, 10.134], [10.84, 0.564, 4.628], [10.51, 3.455, 4.266], [8.298, 8.139, 2.768], [8.467, 10.164, 7.273], [3.265, 6.972, 8.329], [6.333, 6.494, 0.812], [4.377, 5.988, 5.796], [10.278, 6.366, 4.081], [3.855, 5.415, 2.637], [6.402, 7.426, 7.666], [3.687, 0.372, 10.358]], "O": [[4.676, 2.488, 7.993], [6.221, 8.127, 0.19], [7.027, 2.925, 5.748], [9.318, 6.627, 0.01], [5.973, 6.719, 6.1], [9.878, 9.219, 6.818], [11.01, 9.458, 9.748], [5.232, 10.223, 5.032], [0.631, 1.135, 3.324], [9.605, 8.707, 1.697], [4.391, 3.774, 2.533], [0.01, 4.743, 11.232], [0.776, 7.712, 0.253], [2.979, 9.082, 2.2], [6.669, 3.674, 8.438], [2.15, 5.453, 2.292], [9.672, 4.905, 4.759], [7.588, 10.476, 11.094], [7.363, 2.021, 10.662], [5.267, 10.571, 1.578], [2.511, 9.741, 5.534], [4.655, 6.313, 1.361], [7.401, 9.491, 3.374], [7.463, 6.471, 8.658], [7.249, 6.786, 2.339], [10.845, 6.204, 2.434], [3.427, 1.122, 6.012], [2.08, 8.217, 8.821], [7.206, 9.022, 7.756], [1.595, 3.031, 1.073], [4.809, 7.79, 8.307], [9.052, 4.32, 9.721], [7.592, 3.379, 2.952], [10.547, 1.226, 0.743], [10.832, 3.548, 2.536], [2.913, 6.399, 6.68], [3.547, 0.506, 3.343], [3.169, 5.884, 9.68], [9.534, 1.963, 4.551], [8.998, 7.578, 4.279], [10.351, 10.181, 4.198], [6.686, 5.076, 11.072], [4.123, 6.393, 4.085], [6.433, 0.699, 8.672], [10.574, 3.337, 7.648], [10.946, 6.6, 8.97], [1.827, 2.721, 7.872], [0.044, 7.342, 5.165], [8.939, 11.211, 8.665], [0.127, 0.867, 6.272], [4.578, 1.919, 10.626], [7.875, 11.119, 5.948], [2.648, 0.094, 0.513], [0.75, 3.464, 5.236], [7.053, 0.853, 3.546], [4.693, 4.28, 5.81], [2.911, 0.359, 8.768], [4.693, 10.164, 10.231]], "Sr": [[3.575, 4.168, 11.172], [4.963, 10.175, 7.724], [0.516, 5.532, 6.956], [2.891, 2.721, 4.144], [0.209, 2.638, 9.916], [7.122, 5.291, 4.411], [5.229, 8.422, 3.137], [8.613, 2.103, 7.386], [0.515, 10.208, 0.662], [2.096, 7.897, 4.126], [3.438, 7.895, 11.147], [0.997, 10.142, 7.546], [8.686, 3.816, 0.898], [5.686, 1.939, 1.782], [8.63, 8.486, 9.808], [8.756, 11.118, 1.991]]}}, "run_times": ["melt and quench on the learned potential PET-MAD-S 1.6 (with VASP's single points, to correct its pressure), 6 runs (97 to 102 atoms): 9,338 to 9,883 s each on 4 vCPUs (AMD EPYC).", "r²SCAN+rVV10 relaxation in VASP, 6 runs (97 to 102 atoms): 390 to 1,935 s each on 16 vCPUs (AMD EPYC).", "r²SCAN response to a field in VASP, 4 runs (97 to 102 atoms): 804 to 1,548 s each on 16 vCPUs (AMD EPYC, Intel Xeon).", "r²SCAN+rVV10 force constants in VASP, 4 runs (97 to 102 atoms): 595 to 935 s each on 16 vCPUs (AMD EPYC, Intel Xeon).", "r²SCAN+rVV10 elastic constants in VASP, 6 runs (97 to 102 atoms): 807 to 1,334 s each on 16 vCPUs (AMD EPYC).", "HSE06 levels in VASP, 4 runs (97 to 102 atoms): 199 to 220 s each on 16 vCPUs (AMD EPYC, Intel Xeon).", "r²SCAN optical spectrum in VASP, 4 runs (97 to 102 atoms): 664 to 825 s each on 16 vCPUs (AMD EPYC).", "r²SCAN response to a field in VASP (again, by damped steps, as the Born charges had missed their sum rule) (102 atoms): 2,074 s on 16 vCPUs (Intel Xeon)."]}